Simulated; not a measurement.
{"formula": "Ca2As2O7", "space_group": "P-1", "property": "band gap under pressure", "method": {"name": "r²SCAN, from cells of slightly less and more volume with the shape and atoms relaxed, at 0 K", "program": "dft", "known_error": "In our tests of r²SCAN on nine mostly stiff crystals without moments, the gap's dE/d ln V was on average 1.0 eV from the measured one and its dE/dP 7 meV per GPa, though a soft crystal's error per GPa can be many times that."}, "notes": ["The remaining notes are on the crystal's structure and ground state.", "The gap in r²SCAN is typically 20 to 30% too narrow, by our tests."], "values": {"gap_slope_with_pressure_meV_per_GPa": 42.1, "gap_slope_with_log_volume_eV": -3.66, "least_direct_gap_slope_with_log_volume_eV": -4.27, "hydrostatic_bulk_modulus_GPa": 87.0}, "structure": {"cell": {"a": 6.636, "b": 6.97, "c": 6.996, "alpha": 85.73, "beta": 63.06, "gamma": 82.4}, "sites": [["Ca", "2i", 0.2352, 0.4444, 0.241], ["Ca", "2i", 0.2445, 0.8441, 0.8423], ["As", "2i", 0.2319, 0.9373, 0.3537], ["As", "2i", 0.2975, 0.3376, 0.7416], ["O", "2i", 0.05, 0.9134, 0.6272], ["O", "2i", 0.1475, 0.1819, 0.9319], ["O", "2i", 0.16, 0.4487, 0.6063], ["O", "2i", 0.2495, 0.7773, 0.1807], ["O", "2i", 0.3603, 0.5085, 0.8614], ["O", "2i", 0.3781, 0.1281, 0.2586], ["O", "2i", 0.4539, 0.7911, 0.4351]], "relaxed_in": "r²SCAN", "starting_structure": "a guess, made by putting other elements into another crystal's structure, and relaxing or resizing it with learned potentials"}, "ground_state": {"method": "r²SCAN", "program": "dft", "energy_above_hull_meV_per_atom": 0, "band_gap_eV": 4.31, "magnetic_order": "none"}, "notes_on_the_results": {"notes": ["With 2% less and more volume (steps of 0.02 in ln V), and the shape and atoms relaxed, the pressure changes by +1.79 and −1.70 GPa, which is a bulk modulus of 87.0 GPa. Each 1% of volume changes a by 0.27%, b by 0.36% and c by 0.41%, and the angles too.", "The r²SCAN gap changes by +72 meV when squeezed and by −75 meV when stretched, so dE/d ln V is −3.66 eV and dE/dP is 42.1 meV per GPa.", "The least direct gap changes by +84 meV when squeezed and by −87 meV when stretched, so its dE/d ln V is −4.27 eV and its dE/dP is 49.1 meV per GPa."]}, "run_times": {"this_property": ["r²SCAN relaxation in a fixed cell, 11 runs (22 atoms, 150 k-points): from 18 s (4 steps) to 74 s (5 steps) on 16 vCPUs, summing to 8.9 min.", "r²SCAN single point with band energies, 3 runs (22 atoms, 36 k-points): from 10 s to 20 s (both of those: bands at 70 k-points) on 16 vCPUs, summing to 40 s.", "Together these used 2.6 vCPU-hours."]}}